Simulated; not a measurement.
{"formula": "AuSb2", "space_group": "Pnnm", "property": "orbital make-up of the electronic states", "method": {"name": "r²SCAN+rVV10, with Löwdin's projections of the states", "program": "our DFT code", "known_error": "In our tests on 61 crystals, our DFT code and VASP agreed within 0.05 eV on a centre and 1 point on a share nine times in ten, but another choice of orbitals often changes a share by 10 to 60% of itself, and typically moves a centre by 0.1 eV, or by 0.3 for an early metal's d and 0.7 for a metal's p."}, "notes": ["Our DFT code projects the states on free atoms' orbitals, made orthogonal by Löwdin's method, and our own script averages over energy, so counts and shares are approximate.", "A shell's centre is the mean energy of the middle 80% of its filled states, over all its element's atoms, and its marks are the means around their 10% and 90% points. Its count includes its share of the bonds, so a formally empty shell has one too.", "Energies are from the Fermi level, and states are counted down to −12 eV, or −17 for Sb 5s and Sb 5p. A shell may have gaps between its marks, so its centre is a mean and needn't be a level. Weight in a distant band can pull a mark far out, and the centre too.", "Densities of states are of both spins, and are converged to about 5%, except beside narrow peaks and in dips. Those at the Fermi level are averaged over about 0.1 eV, so beside a steep edge they take in its tail.", "The rest of the states lies in shells that aren't named, such as most elements' outer s, or in no orbital, as between the atoms. Most metals' empty p shells aren't projected on, so their neighbours' counts and shares take in part of that weight.", "These states are calculated without spin–orbit coupling, which would split Au 5d and Sb 5p."], "caution": "The crystal's structure or ground state is in some doubt; see the notes after the results.", "values": {"filled_shells": {"Au 5d": {"electrons_per_atom": 9.5, "centre_eV": -5.55, "lower_mark_eV": -6.7, "upper_mark_eV": -4.2}, "Sb 5s": {"electrons_per_atom": 1.8, "centre_eV": -9.44, "lower_mark_eV": -11.6, "upper_mark_eV": -3.4}, "Sb 5p": {"electrons_per_atom": 3.3, "centre_eV": -3.43, "lower_mark_eV": -7.2, "upper_mark_eV": -0.8}}, "states_at_the_fermi_level_per_eV_per_atom": 0.44, "mean_states_per_eV_per_atom_in_ranges_from_the_fermi_level": {"−1.5 to 0 eV": 0.39, "−0.3 to 0 eV": 0.43, "0 to 0.3 eV": 0.42, "0 to 1.5 eV": 0.44}, "shares_at_the_fermi_level_percent": {"Sb 5p": 69, "Au 5d": 13, "Sb 5s": 12, "the rest": 6}, "states_at_the_fermi_level_per_eV_per_atom_of_its_element": {"Au 5d": 0.17, "Sb 5s": 0.076, "Sb 5p": 0.46}}, "structure": {"cell": {"a": 5.424, "b": 6.733, "c": 4.294}, "sites": [["Au", "2a", 0, 0, 0], ["Sb", "4g", 0.2131, 0.3721, 0]], "relaxed_in": "r²SCAN+rVV10", "starting_structure": "a calculated one from the Alexandria database"}, "ground_state": {"method": "r²SCAN+rVV10", "program": "our DFT code", "energy_above_hull_meV_per_atom": 25, "magnetic_order": "none"}, "notes_on_the_results": {"notes": ["Within 1.5 eV of the Fermi level the density of states, per eV and atom and averaged over about 0.1 eV, is highest (0.58) at +1.15 eV. Within 1.5 eV of the Fermi level it is lowest (0.32) at −1.15 eV.", "The remaining notes are on the crystal's structure and ground state.", "The crystal lies 25 meV per atom above another structure of this formula, a measured one (COD 9016730) in space group Pa-3."]}, "run_times": {"this_property": ["Our DFT code, r²SCAN+rVV10 single point with density of states (6 atoms, 336 k-points, 1,800-point k-mesh for the density of states): 23 s on 16 vCPUs (Intel Xeon)."]}}